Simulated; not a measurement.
{"formula": "Cu3Au", "space_group": "Pm-3m", "property": "sound speeds, the Debye temperature, and rough estimates of the thermal conductivity", "method": {"name": "Christoffel's equation for sound, starting from the crystal as relaxed in vdW-DF-cx", "program": "VASP 6.6.1", "run_in": "vdW-DF-cx", "by_quantity": ["Debye temperature, longitudinal speed of sound, transverse speed of sound: vdW-DF-cx, from the elastic constants"], "in_general": "The elastic constants, from strained cells in the ground state's own method, give the speeds and the Debye temperature. Cahill's model gives the conductivity of a glass, and Slack's formula a rough one for the crystal, with no scattering calculated and the anharmonicity guessed from Poisson's ratio. In our test on 51 measured crystals, with r²SCAN's elastic constants, Slack's was typically off by a factor of 2.6, either way. The ground state's own program gives the stresses. Our own scripts fit the elastic constants to them, and apply the published formulas."}, "values": {"longitudinal_sound_speed_of_a_polycrystal_in_km/s": 4.34, "shear_sound_speed_of_a_polycrystal_in_km/s": 2.08, "Debye_mean_of_the_sound_speeds_in_km/s": 2.31, "highest_sound_speed_in_any_direction_in_km/s": 4.62, "lowest_sound_speed_in_any_direction_in_km/s": 1.58, "acoustic_impedance_of_a_polycrystal_in_MRayl": 54.0, "Debye_temperature_from_the_elastic_constants_in_K": 293, "least_lattice_thermal_conductivity_at_300_K_by_Cahill's_model_in_W/(m_K)": 0.79, "lattice_thermal_conductivity_at_300_K_by_Slack's_formula_in_W/(m_K)": null}, "structure": {"cell": {"a": 3.728}, "sites": [["Cu", "3c", 0, 0.5, 0.5], ["Au", "1a", 0, 0, 0]], "relaxed_in": "vdW-DF-cx", "starting_structure": "a measured one from the Crystallography Open Database"}, "notes_on_the_results": {"notes": ["Sound, from the elastic constants by VASP's vdW-DF-cx: in a polycrystal 4.34 km/s lengthwise and 2.08 in shear, from a bulk modulus of 163 GPa, a shear modulus of 53.5 GPa and a density of 12.42 g/cm³. Its acoustic impedance is 54.0 MRayl.", "The three waves' speeds in km/s are 4.06, 2.49 and 2.49 along a. Over all directions they range from 1.58 to 4.62.", "Debye temperature: 293 K, from a mean speed of 2.31 km/s, which is over the single crystal's directions and weights the slowest waves most.", "Cahill's model gives 0.79 W/(m K) at 300 K for the conductivity that its lattice would have as a glass, which is roughly the least that it could have.", "In vdW-DF-cx it is a metal, whose electrons carry and scatter heat, so Slack's estimate is left out."]}, "run_times": {"this_calculation": ["The learned potential PET-OMat, finite-difference Hessian to precondition DFT's relaxation, 2 runs (4 atoms): 1 s each on 4 vCPUs (AMD EPYC).", "VASP, vdW-DF-cx relaxation in a fixed cell for the elastic constants, 2 runs (4 atoms, 20×20×20 k-mesh, 1 step): 5.5 to 6.6 min each on 16 vCPUs (AMD EPYC).", "Together these used 3.2 vCPU-hours."]}}